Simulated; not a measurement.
{"property": "migration barrier of a dopant or an impurity", "host": "La2O3", "host_structure": "hexagonal", "guest": "Hf", "defect": "interstitial Hf", "charge": 2, "unpaired_electrons": 2, "choice_of_charge": "A rough first look in r²SCAN tried the charges +4, +3 and +2. This one was taken as the lowest of those over part of the gap. It needn't be the stable one at a given Fermi level.", "definition": "The highest point of the lowest path that was found on which the guest can travel without end in at least one direction, counted from the defect's lowest form (a form is a relaxed local minimum), at a fixed charge and spin. As for diffusion in equilibrium, the path needn't pass through that form, though a guest that starts there has to get out of it first. The guest may take a host atom's site while that atom stays beside it (within 3.3 Å for the lowest form, unless the path has a lower one, and about 4.7 Å on the way, or 0.3 Å more in the larger cell). It leaves out the energy to form the defect, and any trapping at others.", "method": "Plane-wave PAW DFT in our DFT code, on the host's r²SCAN lattice, with the supercell fixed and all atoms free. Forms were relaxed from many starts and joined by climbing-image elastic bands, in r²SCAN at 420 eV, in 90 sites with one mean-value k-point. The search then went on from its low forms and hops in 240 sites with the Γ point. In all it took 294 relaxations and 263 bands in r²SCAN. r²SCAN's barrier is from single points on the deciding structures, at 520 eV with one mean-value k-point. HSE06's adds to each of those the change from r²SCAN to HSE06 in the 90-site cell, where both relaxed the forms and the bands. HSE06 had no search of its own. The number of unpaired electrons was held, and a path on which it changes could be lower. A charged cell has a uniform background, and no correction, which would nearly cancel in a barrier. There is no zero-point, thermal, spin–orbit or added dispersion term.", "known_errors": "Against measured barriers of interstitials, r²SCAN missed 13 in covalent semiconductors, mostly silicon, by 0.11 eV on average (at worst 0.75 too low); 5 of H, Li and He in TiO₂, SnO₂ and In₂O₃ by 0.42 eV on average (at worst 1.15 too low); and 10 loosely measured ones, most in nitrides, by 0.43 eV on average (at worst 1.15 too low). HSE06 did about as well. None was of a halogen or in HfO₂, ZrO₂ or Al₂O₃, and a measured barrier can include trapping or be along a harder direction. The search can miss a lower form or path. A second one, with other random starts and twice the effort, moved 3 of 97 barriers by over 0.1 eV. VASP, on the same structures, came within 0.02 eV of 18 r²SCAN barriers of closed-shell defects in hosts with a gap, on average, and 0.11 at worst.", "doubts": ["Some of these results are doubtful; see the notes after them."], "migration_barrier_eV": {"r2SCAN": 1.89, "HSE06": null}, "r2SCAN_barrier_is_for_travel": "within the (0 0 1) plane", "why_null": {"HSE06": "In the smaller cell the highest point of its hop was an end that had to be held in place, so HSE06's change wasn't taken at a saddle."}, "directions": {"about": "These are r²SCAN's as relaxed, and those by extent count from form A. Directions and planes are in the conventional cell, and stand for their equivalents, which together may span more dimensions than one path does. All but the lowest had a lighter search, and so are upper bounds.", "r2SCAN_barriers_by_extent_of_travel_eV": {"within the (0 0 1) plane": 1.89}}, "path": {"about": "Structures and energies here are r²SCAN's as relaxed, before the final single points, and energies count from form A. A letter stands for all of a form's copies by symmetry, and a hop may be taken either way. Up to five of the lowest forms are listed, with those on the path. Other atoms than those named may lie well off their sites.", "forms": {"A": {"r2SCAN_energy_eV": 0.0, "is": "Hf between the sites. Nearest to the guest are 7 O at 2.25 to 2.33 Å."}, "B": {"r2SCAN_energy_eV": 0.76, "is": "Hf 0.9 Å from a site of La, with a displaced La atom 3.0 Å from it. Nearest to the guest are 6 O at 2.02 to 2.24 Å."}, "C": {"r2SCAN_energy_eV": 1.05, "is": "Hf 0.4 Å from a site of La, with a displaced La atom 3.0 Å from it. Nearest to the guest are 6 O at 2.06 to 2.28 Å."}, "D": {"r2SCAN_energy_eV": 1.2, "is": "Hf 0.6 Å from a site of La, with a displaced La atom 3.0 Å from it. Nearest to the guest are 6 O at 2.01 to 2.24 Å."}, "E": {"r2SCAN_energy_eV": 1.29, "is": "Hf between the sites. Nearest to the guest are 4 O at 2.02 to 2.18 Å."}, "F": {"r2SCAN_energy_eV": 1.63, "is": "Hf between the sites, with a displaced O atom 2.0 Å from it. Nearest to the guest are 4 O at 2.00 to 2.04 Å."}}, "hops": [{"hop": 1, "between": ["F", "A"], "largest_moves": "Hf by 2.1 Å and O by 1.2 Å", "r2SCAN_energies_along_it_eV": [1.63, 1.77, 1.89, 1.68, 1.39, 1.33, 0.41, 0.07, 0.0], "is_the_highest": true, "its_moments_or_occupations_change_on_the_way": true}], "a_sequence_of_hops_that_repeats": [1, 1], "at_the_highest_saddle": "Nearest to the guest are 3 O at 1.97 to 2.01 Å."}, "other_spins_with_energies_over_this_lowest_form": [{"unpaired_electrons": 0, "is_a_closed_shell": true, "lowest_form_eV": {"r2SCAN": 0.48}, "top_of_its_path_eV": {"r2SCAN": 1.84}}], "r2SCAN_as_relaxed_by_sites_in_the_supercell_eV": {"90": 1.83, "240": 1.89}, "structures": {"about": "The cells are the host's r²SCAN ones. The atoms are those within 4.5 Å of the guest, in Å from it, as r²SCAN relaxed them. The saddle needn't lie beside the lowest form.", "space_group": "P-3m1 (164)", "conventional_cell_ang": [[3.936, 0.0, 0.0], [-1.968, 3.408, 0.0], [0.0, 0.0, 6.124]], "supercell_ang": [[15.743, 0.0, 0.0], [-7.872, 13.634, 0.0], [0.0, 0.0, 18.372]], "lowest_form": ["Hf 0.00 0.00 0.00", "O -1.88 -1.09 0.60", "O 0.00 2.17 0.60", "O 1.88 -1.08 0.60", "O 0.00 -1.99 -1.15", "O 1.72 0.99 -1.15", "O -1.72 1.00 -1.15", "O 0.00 0.00 2.33", "La 2.16 1.25 1.49", "La 0.00 -2.50 1.49", "La -2.16 1.25 1.49", "La -2.08 -1.20 -2.05", "La 0.00 2.40 -2.05", "La 2.08 -1.20 -2.05", "O 0.00 0.00 -3.58"], "highest_saddle": ["Hf 0.00 0.00 0.00", "O -1.02 1.48 0.79", "O 0.77 -1.62 0.79", "O 0.64 0.37 -1.87", "O 2.18 1.26 0.67", "La 0.96 0.55 2.54", "La -1.52 1.74 -2.07", "La 0.75 -2.18 -2.07", "O -1.22 -0.71 3.02", "O -3.24 0.52 -1.02", "O -1.16 -3.07 -1.02", "La -1.26 -2.96 1.44", "La -3.19 0.39 1.44", "La 2.70 1.56 -1.73", "O -1.58 -0.91 -3.32", "O -3.27 -1.89 0.84", "La -3.16 -1.83 -1.61", "O -1.35 3.77 -1.00", "O 2.59 -3.06 -1.00", "O 0.78 2.83 3.09", "O 2.84 -0.74 3.09", "La -1.28 3.82 1.46", "La 2.66 -3.02 1.46", "O 0.64 2.94 -3.22", "O 2.87 -0.91 -3.22"]}, "notes_on_the_results": {"doubts": ["The lowest form's or the saddle's largest moves, in the smaller cell and then in HSE06, add up to over 0.8 Å, so HSE06's value is less sure."]}, "warnings_in_any_run_including_those_set_aside": {"cutoff_below_recommended": "The cutoff of 420 eV is below the recommended 500 eV.", "changed_orbitals": "An atom's p, d or f electrons moved to other orbitals or atoms between two SCF runs.", "lost_moment": "An atom or the cell lost its initial magnetic moment.", "changed_spin": "The magnetic moment of an atom or the cell changed by 0.1 Bohr magnetons between two SCF runs.", "neb_electronic_states": "The barrier may be based on energies from two different electronic states.", "neb_end_point": "The last end point is at least 0.014 eV higher than another geometry on the same side of the energy maximum, so the barrier from this end point is underestimated.", "barrier_in_doubt": "The path is highest at an end point, so it has no barrier, to the accuracy of force_tolerance.", "excitonic_instability": "This calculation may have missed a lower-energy state that has a band gap or unpaired electrons."}, "run_times": ["a first look at one charge, with several r²SCAN relaxations side by side, in our DFT code (91 atoms): 733 s on 16 vCPUs (AMD EPYC).", "a stretch of the search, which is many r²SCAN relaxations and elastic bands, in our DFT code, 25 runs (91 to 241 atoms): 357 to 7,684 s each on 16 vCPUs (AMD EPYC, Intel Xeon).", "a stretch of the search, which is many r²SCAN relaxations and elastic bands, in our DFT code, 8 runs (91 to 241 atoms): 1,919 to 8,823 s each on 32 vCPUs (AMD EPYC, Intel Xeon).", "r²SCAN single point, in our DFT code, 6 runs (91 atoms): 21 to 57 s each on 16 vCPUs (AMD EPYC, Intel Xeon).", "r²SCAN single point, at the higher cutoff and on the finer mesh, in our DFT code, 6 runs (241 atoms): 115 to 369 s each on 16 vCPUs (AMD EPYC, Intel Xeon).", "relaxations in r²SCAN and then in HSE06, in our DFT code, 2 runs (91 atoms): 289 to 384 s each on 16 vCPUs (AMD EPYC, Intel Xeon).", "elastic bands in r²SCAN and then in HSE06, with their ends' relaxations, in our DFT code, 4 runs (91 atoms): 2,620 to 4,670 s each on 16 vCPUs (AMD EPYC, Intel Xeon).", "elastic bands in r²SCAN and then in HSE06, with their ends' relaxations, in our DFT code, 2 runs (91 atoms): 1,305 to 2,313 s each on 32 vCPUs (AMD EPYC).", "HSE06 single point, in our DFT code, 2 runs (91 atoms): 177 to 230 s each on 16 vCPUs (AMD EPYC, Intel Xeon).", "r²SCAN single points that test a closed shell against spin-polarised states, in our DFT code (241 atoms): 777 s on 16 vCPUs (Intel Xeon).", "r²SCAN and HSE06 single points that test a closed shell against spin-polarised states, in our DFT code, 2 runs (91 atoms): 1,204 to 1,640 s each on 16 vCPUs (Intel Xeon)."]}